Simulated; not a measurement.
{"formula": "BaZnAm2S5", "space_group": "I4/mcm", "property": "plasma frequency and Fermi velocity", "method": {"name": "r²SCAN", "program": "The DFT code and BoltzTraP2 26.3.1", "known_error": "In our tests on 28 metals, its plasma frequencies missed the measured ones by 13% in the median and were mostly too high, most of all in the magnets Fe and FeSn, at 1.7 and 2.6 times the measured."}, "notes": ["BoltzTraP2 interpolated the bands from 148 irreducible k-points. The sums over the Fermi surface are at 300 K, without spin–orbit coupling. The plasma frequency is Drude's, unscreened. All electrons are taken to have one mean free path λ, which isn't calculated. Correlations that make electrons heavier are left out.", "In reality an actinide's 5f bands are much changed by spin–orbit coupling and by correlation, which are left out, so these figures are only a rough guide wherever those bands reach the Fermi level.", "These are the figures of the magnetic order that is given, and can change much with that order.", "The remaining notes are on the crystal's structure and ground state.", "Nearly all the compounds of Am from which the hull is built are copies of like elements' compounds, so a missing competing phase is likelier than usual.", "A partly filled 5f shell has several states in r²SCAN, and a calculation can end in one that is up to 0.1 eV per atom above the lowest, with another gap and another ranking of the magnetic orders. In our tests against measurement, r²SCAN bound trivalent americium too weakly, by about 0.8 eV for each Am atom, and tetravalent by 0.4. So it can make americium divalent where it really isn't.", "The ground state's moments on americium are the spins alone, without the orbital moments that spin–orbit coupling brings. In trivalent americium, the usual kind, the orbital moment cancels the spin, so americium may really have no moment.", "r²SCAN puts the filled 5f levels of americium too high and the empty ones too low, which can close a gap, and then makes its magnetic order unreliable.", "r²SCAN can give a metal moments that are too large, or that the real one lacks, and can choose the wrong order."], "caution": "The crystal's structure or ground state is in some doubt; see the notes after the results.", "structure": {"cell": {"a": 7.779, "c": 13.682}, "sites": [["Ba", "4a", 0, 0, 0.25], ["Zn", "4b", 0, 0.5, 0.25], ["Am", "8h", 0.1641, 0.6641, 0], ["S", "4c", 0, 0, 0], ["S", "16l", 0.1509, 0.6509, 0.3654]], "relaxed_in": "r²SCAN", "starting_structure": "a guess, made by putting other elements into another crystal's structure, with its cell estimated from like compounds, by learned potentials and a fit to DFT's volumes"}, "values": {"plasma_frequency_eV": 0.75, "rms_fermi_velocity_1e5_m_per_s": 0.93, "resistivity_times_mean_free_path_1e-16_ohm_m2": 88.6, "lowest_plasma_frequency_eV": 0.68, "highest_plasma_frequency_eV": 0.87, "resistivity_times_mean_free_path_along_best_axis_1e-16_ohm_m2": 64.8, "resistivity_times_mean_free_path_along_worst_axis_1e-16_ohm_m2": 109, "spin_polarisation_of_current_percent": 100}, "ground_state": {"method": "r²SCAN", "program": "dft", "energy_above_hull_meV_per_atom": 44, "magnetic_order": "ferromagnetic"}, "notes_on_the_results": {"notes": ["The plasma frequency is 0.68 eV in the ab plane and 0.87 along c, with a root mean square of 0.75.", "The resistivity times λ is 109 × 10⁻¹⁶ Ω m² in the ab plane and 64.8 along c, with a harmonic mean of 88.6.", "The mean plasma frequency is 0.75 eV for the majority spin and 0.00 eV for the minority spin, which add in squares. In these sums the two spins have 0.57 and 0.00 states per eV and atom. With one relaxation time, the current's spin polarisation is 100%, in favour of the majority spin.", "The remaining notes are on the crystal's structure and ground state.", "Spin–orbit coupling takes the ground state's density of states at the Fermi level from 0.62 to 0.92 per eV per atom. So large a change may come from a sharp peak, and is then unreliable."]}, "run_times": {"this_property": ["r²SCAN single point with band energies, 5 runs (18 atoms, 256 k-points, spin-polarised): from 92 s (bands at 66 k-points) to 4.9 min (bands at 320 k-points) on 16 vCPUs (Intel Xeon), summing to 13 min.", "BoltzTraP2, band interpolation and Boltzmann transport, 3 runs (18 atoms, 18 bands): from 5 s (27 irreducible k-points) to 5 s (148 irreducible k-points) on 4 vCPUs (AMD EPYC), summing to 15 s.", "Together these used 3.4 vCPU-hours."]}}